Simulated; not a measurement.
{"formula": "La2Pd4ZnAl3", "space_group": "P-4m2", "property": "relaxed structure and formation energy", "method": {"name": "r²SCAN", "program": "dft", "known_error": "On alloys and other crystals with few anions or none in our tests, it missed measured formation enthalpies by 0.05 eV per atom and volumes by 1.5% on average. Its competing phases and elements may have used any of our builds. Put on one zero, their energies agreed within 0.13 meV per atom in nine of ten, but about one magnetic run in fifty ended in another state."}, "notes": ["A learned potential took the relaxation's first steps, and DFT finished it. No distortion of lower symmetry was looked for, except any that an order of spins or orbitals brings, so the crystal may be unstable against one.", "The hull is built from a list of measured and predicted phases of these elements, in the same method. Most of those were relaxed by a learned potential and then loosely by DFT, which in a few left the potential's cell as it was.", "In our tests the cohesive energies of 22 transition metals missed by 0.4 eV per atom on average, and a compound carries its elements' errors in proportion.", "The states at the Fermi level are averaged over about 0.1 eV.", "A label such as Pd1 counts that element's sites, in the structure's order.", "Our list of phases has no other structure of this formula, so none was compared."], "values": {"formation_energy_eV_per_atom": -0.834, "energy_above_hull_meV_per_atom": 13, "cohesive_energy_eV_per_atom": 4.49, "band_gap_eV": 0.0, "states_at_fermi_level_per_eV_per_atom": 0.69, "unenhanced_sommerfeld_coefficient_mJ_per_K2_per_mol_of_atoms": 1.62, "density_g_per_cm3": 7.17, "volume_Å3_per_atom": 19.67, "magnetic_order": "none", "dimensions_of_bonding": 3, "is_polar": false, "nearest_neighbours_Å": {"Pd–Al": 2.51, "Pd–Zn": 2.57, "La–Zn": 3.34}, "neighbours": {"La": "2 Zn at 3.34 Å, 6 Al (2 at 3.34 and 4 at 3.40 Å) and 8 Pd (4 at 3.34 and 4 at 3.36 Å)", "Pd1 and Pd2": "4 Al at 2.52 Å, 4 Pd at 3.14 Å and 4 La at 3.34 Å", "Pd3": "3 Al (1 at 2.51 and 2 at 2.57 Å), 2 Zn at 2.57 Å and 4 La at 3.36 Å", "Zn": "4 Pd at 2.57 Å, 4 Al at 3.14 Å and 4 La at 3.34 Å", "Al1": "4 Pd at 2.57 Å, 4 Zn at 3.14 Å and 4 La at 3.34 Å", "Al2": "5 Pd (1 at 2.51 and 4 at 2.52 Å) and 4 La at 3.40 Å"}, "shortest_distances_of_other_pairs_Å": {"Al–Al": 3.94}, "lowest_mixture_of_other_formulas": [{"formula": "LaPd2Al3", "space_group": "P6/mmm", "share_of_atoms": 0.36, "formation_energy_eV_per_atom": -0.877, "structure_is_from": "the Materials Project"}, {"formula": "LaPd3Al2", "space_group": "Pnma", "share_of_atoms": 0.36, "formation_energy_eV_per_atom": -0.915, "structure_is_from": "OQMD"}, {"formula": "La3Pd4Zn4", "space_group": "Immm", "share_of_atoms": 0.22, "formation_energy_eV_per_atom": -0.721, "structure_is_from": "the Materials Project"}, {"formula": "LaPdZn", "space_group": "Pnma", "share_of_atoms": 0.06, "formation_energy_eV_per_atom": -0.723, "structure_is_from": "the Materials Project"}], "energy_above_that_mixture_meV_per_atom": 13}, "structure": {"cell": {"a": 4.434, "c": 10.004}, "sites": [["La", "2g", 0, 0.5, 0.25], ["Pd", "1a", 0, 0, 0], ["Pd", "1b", 0.5, 0.5, 0], ["Pd", "2g", 0, 0.5, 0.6296], ["Zn", "1c", 0.5, 0.5, 0.5], ["Al", "1d", 0, 0, 0.5], ["Al", "2g", 0, 0.5, 0.8806]], "relaxed_in": "r²SCAN", "before_relaxation": {"source": "a calculated one from the Alexandria database", "space_group": "P-4m2", "cell": {"a": 4.413, "c": 10.226}, "sites": [["La", "2g", 0, 0.5, 0.2502], ["Pd", "1a", 0, 0, 0], ["Pd", "1b", 0.5, 0.5, 0], ["Pd", "2g", 0, 0.5, 0.6324], ["Zn", "1c", 0.5, 0.5, 0.5], ["Al", "1d", 0, 0, 0.5], ["Al", "2g", 0, 0.5, 0.8787]]}}, "notes_on_the_results": {"notes": ["The formation energy is relative to double hcp La, fcc Pd (ferromagnetic in r²SCAN, unlike the real metal; the moments lower that metal by about 10 meV per Pd atom), hcp Zn and fcc Al.", "No lower state came from starting with parallel or opposed spins."]}, "run_times": {"relaxation_and_ground_state": ["The learned potential PET-MAD, first guess at the structure, which DFT may not use (10 atoms): 11 s on 4 vCPUs (AMD EPYC).", "r²SCAN single point, 8 runs (10 atoms): from 12 s (192 k-points, light settings) to 36 s (192 k-points, spin-polarised, light settings) on 4 vCPUs (AMD EPYC), summing to 2.9 min.", "r²SCAN single point, 4 runs (20 atoms, spin-polarised, light settings): from 17 s (98 k-points) to 29 s (96 k-points) on 16 vCPUs (AMD EPYC), summing to 87 s.", "r²SCAN relaxation (10 atoms, 196 k-points, 5 steps): 27 s on 4 vCPUs (AMD EPYC).", "r²SCAN single point with band energies (10 atoms, 256 k-points, bands at 115 k-points): 14 s on 16 vCPUs (AMD EPYC).", "Together these used 41 vCPU-minutes."]}}